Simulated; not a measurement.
{"formula": "Sc6Co2Ge", "space_group": "Immm", "property": "optical response and colour of a metal", "method": {"name": "r²SCAN", "program": "dft", "known_error": "In our tests on 21 metals, its reflectance near 633 nm missed the measured one by 4 percentage points in the median, but by 19 to 28 in copper, TiN and AuAl₂, and in an earlier test by 38 in VN."}, "notes": ["The spectrum is that of independent particles, without local fields or spin–orbit coupling. The free electrons' damping isn't calculated, but taken as 0.1 eV. The transitions between bands are smeared by 0.1 eV, and their lifetimes, which would smooth peaks and dips, are left out.", "A reflectance is a flat surface's at normal incidence, and the colour is that of its mirror reflection in daylight. They and ε are means over polarisations. The film is free-standing and has that mean ε, and the sunlight is AM1.5G. The sphere is far smaller than the wavelength, and a value for a range is a mean over photon energy.", "The lowest plasmon is taken as the first energy at which ε₁ rises through zero with an ε₂ under 2, or under 5 if that zero is sharp. The strongest peak of energy loss can lie far higher. Over 8 eV ε₁ often grazes zero, so the plasmon can be many eV wide, and another zero could have counted. Its energy hasn't been tested against measurement.", "The remaining notes are on the crystal's structure and ground state.", "r²SCAN puts the magnetic metals Cr, Fe and Co too low in energy beside many of their compounds, so one that has been made can seem unstable, most of all where that element is among its competing phases."], "structure": {"cell": {"a": 8.72, "b": 8.768, "c": 9.046}, "sites": [["Sc", "8l", 0, 0.2971, 0.2381], ["Sc", "8m", 0.1921, 0, 0.1738], ["Sc", "8n", 0.2776, 0.3178, 0], ["Co", "4g", 0, 0.1581, 0], ["Co", "4i", 0, 0, 0.38], ["Ge", "2b", 0, 0.5, 0.5], ["Ge", "2d", 0.5, 0, 0.5]], "relaxed_in": "r²SCAN", "starting_structure": "a calculated one from the Alexandria database"}, "values": {"unscreened_plasma_energy_of_free_electrons_eV": 1.57, "least_unscreened_plasma_energy_over_polarisations_eV": 1.13, "polarisation_of_plasmon_and_onset": "along c", "lowest_plasmon_eV": 14.16, "interband_onset_eV": null, "reflectance_percent": {"450 nm": 54, "550 nm": 53, "633 nm": 53, "650 nm": 54}, "permittivity_at_633_nm": {"ε1": 1.9, "ε2": 21}, "interband_ε2": {"0.5 eV": 49, "0.75 eV": 45, "1 eV": 37, "1.25 eV": 29, "1.5 eV": 27, "2 eV": 21, "3 eV": 14, "5 eV": 8.2}, "colour_CIELAB": {"L*": 78, "a*": 1, "b*": 0, "C*": 1}, "sunlight_absorbed_by_an_opaque_piece_percent": 44, "daylight_through_a_10_nm_film_percent": 22, "width_of_hyperbolic_range_eV": 0.0, "absorption_of_a_small_sphere_in_water_um2_per_um3": {"400 to 700 nm": 14, "700 to 1350 nm": 4.6}, "mean_interband_ε2_from_800_to_2500_nm": 37}, "ground_state": {"method": "r²SCAN", "program": "dft", "energy_above_hull_meV_per_atom": 42, "magnetic_order": "none"}, "notes_on_the_results": {"notes": ["The free electrons' plasma energy is 1.57 eV (1.7 along a, 1.1 along b and 1.8 along c). The plasmon is given for light polarised along c, where the crystal conducts best. That polarisation's ε₁ first rises through zero at 0.14 eV, but with an ε₂ of 140 that is too damped to count as a plasmon. The lowest zero that is sharp, or has little loss, is the plasmon at 14.16 eV.", "For light polarised along c, the ε₂ of the transitions between bands is already over 1 at 0.3 eV, the lowest energy that is looked at, so no onset is given. A clear window, in which it stays under 1 just above the plasmon, is looked for only where the plasmon lies under 5 eV.", "At 633 nm, by axis, ε is 5.2 + 20i along a, 1.5 + 21i along b and −1.0 + 22i along c. Depending on the polarisation, it reflects 50% along a, 54% along b and 56% along c, a contrast of 6 points.", "The absorption of a small sphere of it in water has no strong, clear peak between 0.5 and 5 eV, but rises to 65 μm² per μm³ by 5 eV. The sphere's plasmon needs ε₁ near −3.5 and a small ε₂.", "From 1.64 eV to 2.42 eV, ε₁ is negative for one polarisation and positive for another, and that is the widest of several such stretches. But to count as hyperbolic it has to be larger in size than ε₂ in both, and no such range is 0.05 eV wide. Within that stretch it comes nearest at 1.80 eV, where ε is 5.0 + 19i along a, 3.8 + 25i along b and −3.7 + 26i along c."]}, "run_times": {"this_property": ["r²SCAN single point with independent-particle optics (18 atoms, 192 k-points, 48-point k-mesh for the optics, 295 bands, k·p interpolation between the k-points): 67 s on 16 vCPUs (Intel Xeon)."]}}